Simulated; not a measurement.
{"formula": "TiCo2Cu", "space_group": "Fm-3m", "property": "optical response and colour of a metal", "method": {"name": "r²SCAN", "program": "dft", "known_error": "In our tests on 21 metals, its reflectance near 633 nm missed the measured one by 4 percentage points in the median, but by 19 to 28 in copper, TiN and AuAl₂, and in an earlier test by 38 in VN."}, "notes": ["The spectrum is that of independent particles, without local fields or spin–orbit coupling. The free electrons' damping isn't calculated, but taken as 0.1 eV. The transitions between bands are smeared by 0.1 eV, and their lifetimes, which would smooth peaks and dips, are left out.", "A reflectance is a flat surface's at normal incidence, and the colour is that of its mirror reflection in daylight. They and ε are means over polarisations. The film is free-standing and has that mean ε, and the sunlight is AM1.5G. The sphere is far smaller than the wavelength, and a value for a range is a mean over photon energy. The dip is the lowest clear local minimum from 390 to 750 nm, and its place is only rough.", "The lowest plasmon is taken as the first energy at which ε₁ rises through zero with an ε₂ under 2, or under 5 if that zero is sharp. The strongest peak of energy loss can lie far higher. Over 8 eV ε₁ often grazes zero, so the plasmon can be many eV wide, and another zero could have counted. Its energy hasn't been tested against measurement.", "The remaining notes are on the crystal's structure and ground state.", "r²SCAN puts the magnetic metals Cr, Fe and Co too low in energy beside many of their compounds, so one that has been made can seem unstable, most of all where that element is among its competing phases.", "r²SCAN can give a metal moments that are too large, or that the real one lacks, and can choose the wrong order."], "caution": "Some of these results are doubtful; see the notes after them.", "structure": {"cell": {"a": 5.791}, "sites": [["Ti", "4a", 0, 0, 0], ["Co", "8c", 0.25, 0.25, 0.25], ["Cu", "4b", 0.5, 0.5, 0.5]], "relaxed_in": "r²SCAN", "starting_structure": "a calculated one from the Alexandria database"}, "values": {"unscreened_plasma_energy_of_free_electrons_eV": 3.96, "polarisation_of_plasmon_and_onset": "in the direction in which the crystal conducts best", "lowest_plasmon_eV": 14.18, "interband_onset_eV": null, "reflectance_percent": {"450 nm": 54, "550 nm": 52, "633 nm": 50, "650 nm": 50}, "permittivity_at_633_nm": {"ε1": 5.2, "ε2": 22}, "dip_in_reflectance": {"wavelength_nm": 630, "reflectance_percent": 50}, "interband_ε2": {"0.5 eV": 85, "0.75 eV": 56, "1 eV": 39, "1.25 eV": 28, "1.5 eV": 22, "2 eV": 22, "3 eV": 22, "5 eV": 8.5}, "colour_CIELAB": {"L*": 77, "a*": -1, "b*": -2, "C*": 2}, "sunlight_absorbed_by_an_opaque_piece_percent": 40, "daylight_through_a_10_nm_film_percent": 19, "width_of_hyperbolic_range_eV": null, "absorption_of_a_small_sphere_in_water_um2_per_um3": {"400 to 700 nm": 11, "700 to 1350 nm": 5.2}, "mean_interband_ε2_from_800_to_2500_nm": 43}, "ground_state": {"method": "r²SCAN", "program": "dft", "energy_above_hull_meV_per_atom": 118, "magnetic_order": "antiferromagnetic"}, "notes_on_the_results": {"notes": ["The free electrons' plasma energy is 3.96 eV (4.4 along a, 4.4 along b and 2.7 along c). The plasmon is given for light polarised in the direction in which the crystal conducts best. That polarisation's ε₁ first rises through zero at 1.80 eV, but with an ε₂ of 15 that is too damped to count as a plasmon. The lowest zero that is sharp, or has little loss, is the plasmon at 14.18 eV.", "Up to 8 eV, the mean ε₂ of the transitions between bands has a local peak of 28 at 3.2 eV. For light polarised in the direction in which the crystal conducts best, the ε₂ of the transitions between bands is already over 1 at 0.3 eV, the lowest energy that is looked at, so no onset is given. A clear window, in which it stays under 1 just above the plasmon, is looked for only where the plasmon lies under 5 eV.", "At 633 nm, by axis, ε is 3.6 + 15i along a, 3.6 + 15i along b and 8.2 + 36i along c. Depending on the polarisation, the reflectance runs from 45 to 60%, a contrast of 15 points.", "The absorption of a small sphere of it in water has no strong, clear peak between 0.5 and 5 eV, but rises to 62 μm² per μm³ by 5 eV. The sphere's plasmon needs ε₁ near −3.5 and a small ε₂.", "From 0.32 eV to 1.80 eV, ε₁ is negative for one polarisation and positive for another, and that is the widest of several such stretches. But to count as hyperbolic it has to be larger in size than ε₂ in both, and no such range is 0.05 eV wide. Within that stretch it comes nearest at 1.49 eV, where ε is −9.9 + 20i along a and 14 + 29i along c.", "r²SCAN puts the filled d bands of Cu too high, so any transitions from them begin too low, in a true metal by some tenths of an eV. These are the figures of the magnetic order that is given, and can change much with that order. The plasma energy and colour can be far off if the moments are false. Its magnetic order, with its orbitals, has less symmetry than the structure, and so adds to any difference between polarisations. Domains, or warmth, would average that part out.", "The order of its spins splits polarisations that the structure makes alike, so its contrast between polarisations and any hyperbolic range may owe something to that order, and aren't given as values.", "The remaining notes are on the crystal's structure and ground state.", "Another structure of this formula, one from Alexandria in space group P4/mmm, lies 33 meV per atom below the crystal.", "In its magnetic order, a distortion strains the crystal by up to 2.9%, which is averaged out in the structure that is given."]}, "run_times": {"this_property": ["r²SCAN single point with independent-particle optics (8 atoms, 864 k-points, 130 bands, k·p interpolation between the k-points, spin-polarised): 8.0 min on 4 vCPUs (Intel Xeon)."]}}